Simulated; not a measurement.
{"formula": "ScGa", "space_group": "P4/mmm", "property": "magnetic ground state among collinear orders", "method": {"name": "r²SCAN", "program": "dft", "known_error": "On metals with no moment on V to Ni or in an f shell in our tests, it told rightly whether a magnet has a net moment or is an antiferromagnet in 4 of 7, gave moments to 7 of 18 that have no magnetic order, and made weak magnets' moments several times too large. Its competing phases and elements may have used any of our builds. Put on one zero, their energies agreed within 0.13 meV per atom in nine of ten, but about one magnetic run in fifty ended in another state."}, "notes": ["The moments are spins alone, and a site's is that within a sphere whose radius is about 0.4 of its atom's shortest bond."], "caution": "Some of these results are doubtful; see the notes after them.", "values": {"magnetic_order": "antiferromagnetic", "kind_of_order_is_decided_in_this_method": true, "net_moment_μB_per_formula_unit": 0.0, "site_moments_μB": {"Sc": [0.24, -0.24]}, "list_of_orders": [{"order": "the ground state's order (spins opposed in none of the Sc–Sc pairs at 3.07 Å and all at 3.95 Å)", "energy_meV_per_magnetic_atom": -6.7}, {"order": "parallel spins", "energy_meV_per_magnetic_atom": 0}, {"order": "spins opposed in half of the Sc–Sc pairs at 3.07 Å and none at 3.95 Å", "energy_meV_per_magnetic_atom": 3.4}, {"order": "no moments", "energy_meV_per_magnetic_atom": 9.7}]}, "structure": {"cell": {"a": 3.082, "c": 3.913}, "sites": [["Sc", "1a", 0, 0, 0], ["Ga", "1d", 0.5, 0.5, 0.5]], "relaxed_in": "r²SCAN", "starting_structure": "a guess, made by putting other elements into another crystal's structure, and relaxing or resizing it with learned potentials"}, "ground_state": {"method": "r²SCAN", "program": "dft", "energy_above_hull_meV_per_atom": 48}, "notes_on_the_results": {"notes": ["By their coarse meshes of k-points, the list's energies can be several meV off.", "The crystal lies 48 meV per atom above another structure of this formula, a measured one (COD 2310243) in space group Cmcm.", "Spins are parallel out to 3.08 Å, and opposed in all of the Sc–Sc pairs at 3.91 Å and in none at 4.36 Å. The spins form alternating (001) layers, 3.9 Å apart. DFT often gives a metal weak moments that the real one lacks, so this one's may not be real.", "This is the lowest state found from eight collinear starts. The list's distances and energies, per Sc, are from rougher runs with fewer k-points, on the structure relaxed from parallel spins. With the two compared states relaxed and with the full k-points, this state lies 6.1 meV per Sc below parallel spins."]}}